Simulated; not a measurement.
{"formula": "K2CrO4", "space_group": "Pnma", "property": "the electronic and static permittivities, Born charges and optical vibrations at Γ", "method": {"name": "the dielectric response, starting from the crystal as relaxed in r²SCAN+D3", "program": "our DFT code", "run_in": "r²SCAN+D3", "as_run": ["Our DFT code calculated the response to a field and the vibrations at Γ by perturbation theory in r²SCAN+D3, for the relaxed crystal."], "by_quantity": ["birefringence: r²SCAN+D3, of the electrons alone, at long wavelengths; in size", "refractive index: r²SCAN+D3, of the electrons alone, at long wavelengths"], "in_general": "Perturbation theory gives the electronic permittivity and, except in most magnets, the Born charges. Where it can't take the ground state's functional, another stands in. Harmonic vibrations give the ions' part. Against measurements, r²SCAN's electronic permittivity was typically 5% off (HSE06's 2%), at worst 31% high or 66% low, and the top frequency 3%. Across 120 crystals, r²SCAN's static permittivity was typically 4% off below 20, and 21% above. Our DFT code gives the electrons' response and force constants. A repeat uses VASP. Our own scripts take slopes where runs give only forces or Berry phases, impose symmetry and sum rules, find the modes, and apply Gonze and Lee's formulas."}, "notes": ["Our DFT code calculated the response to a field and the vibrations at Γ by perturbation theory in r²SCAN+D3, for the relaxed crystal."], "structure": {"cell": {"a": 7.59, "b": 5.797, "c": 10.264}, "sites": [["K", "4c", 0.0155, 0.25, 0.1969], ["K", "4c", 0.3372, 0.25, 0.9126], ["Cr", "4c", 0.2699, 0.25, 0.5775], ["O", "4c", 0.202, 0.25, 0.4254], ["O", "4c", 0.4853, 0.25, 0.5838], ["O", "8d", 0.1923, 0.0194, 0.65]], "relaxed_in": "r²SCAN+D3", "starting_structure": "a measured one from the Crystallography Open Database"}, "values": {"electronic_permittivity": 2.74, "static_permittivity": 6.7, "refractive_index": 1.655, "birefringence": 0.018, "lowest_optical_vibration_at_Γ_in_cm⁻¹": 37, "highest_vibration_at_Γ_without_the_longitudinal_shift_in_cm⁻¹": 982, "highest_vibration_at_Γ_with_the_longitudinal_shift_in_cm⁻¹": 994}, "notes_on_the_results": {"notes": ["Electronic permittivity ε∞, with the ions held: 2.76 along a, 2.75 along b and 2.70 along c, with a mean of 2.74. Well below the gap and above the vibrations, the mean gives a refractive index of 1.655, and the birefringence is 0.018.", "Born charges in e, as means over directions: K1 +1.30, K2 +1.20, Cr +2.77, O1 −1.33 (principal values −2.50, −0.75 and −0.73), O2 −1.29 (principal values −2.61, −0.65 and −0.61), O3 −1.33 (principal values −2.56, −0.73 and −0.69).", "Static permittivity, with the ions free and the cell held: 5.39 along a, 7.93 along b and 6.86 along c, with a mean of 6.72. Of the 3.99 that the ions add to the mean, 0.60 comes from the vibration at 101 cm⁻¹ (kinetic energy 78% K and 13% O), 0.59 from that at 120 cm⁻¹ (72% K and 20% O) and 0.50 from that at 63 cm⁻¹ (91% O). The lowest vibration that adds 0.1 or more is at 62 cm⁻¹ (38% K, 36% O and 26% Cr), and adds 0.12. The polar vibrations' mean frequency, weighted by what each adds and taken over inverse squares, is 110 cm⁻¹.", "Optical vibrations at Γ, without the longitudinal shift, run from 37 to 982 cm⁻¹, and number 81. The lowest one's kinetic energy is 55% O, 33% K and 11% Cr, and the highest one's 69% O and 31% Cr. With the field that a long polar wave brings, the highest frequency in any direction is 994 cm⁻¹."]}, "run_times": {"this_calculation": ["Our DFT code, r²SCAN+D3 DFPT Γ-point phonons, permittivity and Born charges with their ground state (28 atoms, 24 k-points): 20 min on 16 vCPUs (AMD EPYC)."]}}